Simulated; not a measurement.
{"formula": "Rh2FeAl", "space_group": "P4/mmm", "property": "electric field gradients and quadrupole couplings", "method": {"name": "r²SCAN", "program": "dft", "known_error": "In our tests on 74 crystals, none a known magnet or with a U, 83 quadrupole couplings lay typically 10% from the measured ones, but small ones can be far off, and in four salts with nearly degenerate d orbitals Fe's Mössbauer splittings were mostly 1.6 to 3 times too large."}, "notes": ["The gradients are for atoms at rest. Vzz is the tensor's principal value of largest size. A coupling is the size of eQVzz/h, for the isotope's tabulated quadrupole moment Q (Stone, IAEA, INDC(NDS)-0833, 2021).", "The gradients are those of the magnetic state, whose order, uneven filling of the orbitals or slight distortion can give a site a gradient or an asymmetry that the structure's symmetry forbids. Where it makes a site's atoms differ, the largest is given. An NQR line leaves out the hyperfine field of that order, which would split it.", "The remaining notes are on the crystal's structure and ground state.", "r²SCAN puts the magnetic metals Cr, Fe and Co too low in energy beside many of their compounds, so one that has been made can seem unstable, most of all where that element is among its competing phases.", "r²SCAN can give a metal moments that are too large, or that the real one lacks, and can choose the wrong order."], "caution": "Some of these results are doubtful; see the notes after them.", "values": {"sites": {"Rh": {"Vzz_1e21_V_per_m2": -2.16, "asymmetry": 0.47}, "Fe": {"Vzz_1e21_V_per_m2": 2.42, "asymmetry": 0.0}, "Al": {"Vzz_1e21_V_per_m2": 0.38, "asymmetry": 0.0, "Vzz_axis": "along c", "isotope": "27Al", "quadrupole_coupling_size_MHz": 1.36, "highest_NQR_line_MHz": 0.409}}}, "structure": {"cell": {"a": 4.226, "c": 2.963}, "sites": [["Rh", "2e", 0, 0.5, 0.5], ["Fe", "1a", 0, 0, 0], ["Al", "1c", 0.5, 0.5, 0]], "relaxed_in": "r²SCAN", "starting_structure": "a calculated one from the Open Quantum Materials Database"}, "ground_state": {"method": "r²SCAN", "program": "dft", "energy_above_hull_meV_per_atom": 6, "magnetic_order": "antiferromagnetic"}, "notes_on_the_results": {"notes": ["By Löwdin's projections, Al's p orbital along the axis of Vzz holds 0.72 electrons, and the two across it 0.83 each on average. These counts move charge from anions to cations, so they compare only between sites with like neighbours, and to about 0.03 electron. In our tests an imbalance of under 0.2 electron followed the gradient poorly.", "At Rh and Fe, a coarser mesh of k-points may change the gradient by up to a quarter, or by 0.04 × 10²¹ V/m² where it is small.", "The remaining notes are on the crystal's structure and ground state.", "The crystal lies 6 meV per atom above another structure of this formula, one from the Materials Project in space group Fm-3m."]}, "run_times": {"this_property": ["r²SCAN single point with electric field gradients, 2 runs (8 atoms, spin-polarised): 25 s (1,694 k-points) and 42 s (3,600 k-points) on 16 vCPUs (AMD EPYC).", "r²SCAN single point (8 atoms, 810 k-points, spin-polarised): 45 s on 4 vCPUs (AMD EPYC).", "Together these used 21 vCPU-minutes."]}}